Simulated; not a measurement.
{"what": "The passage of one Pt atom through monolayer 1H-MoS₂ with two neighbouring empty S columns.", "series": ["Metals through monolayer 1H-MoS₂ with two neighbouring empty S columns (the metal changes)", "Pt through openings in monolayer 1H-MoS₂ (the opening changes)"], "method": "Plane-wave PAW DFT in our DFT code, with a smooth cutoff about 570 eV, Gaussian smearing of 0.01 eV, a dipole correction and a search for lower electronic states at each minimum and top. Structures, and every value that names no other method, are from r²SCAN+rVV10 on Γ alone, at its own lattice constant. The values of HSE06+rVV10, rev-vdW-DF2, RPBE are single points at those structures, and not their own minima or saddles. HSE06's rVV10 has our DFT code's own fitted damping. RPBE has no dispersion. Each value under energies includes the change that r²SCAN+rVV10 gave on a Γ-centred 3×3 k-mesh. The periodic cell is neutral, with one guest, and the sheet free-standing, with no substrate, metal film or field. Energies are static, with no zero-point or thermal terms, and with collinear spin and no spin–orbit coupling.", "search": "The learned potential PET-MAD-S 1.6 proposed the structures: it dropped the atom on up to ten spots of each face (or of one, where they're alike) and put it at 16 random places in the sheet, all within 3.0 Å of the defect's middle, and relaxed 14 ways through, of which 1 had its minima relaxed in DFT. The minima and tops given here were then relaxed in r²SCAN+rVV10, with every atom free and the cell fixed, the tops by a climbing elastic band. The atom was also dropped into the widest channel in r²SCAN+rVV10 itself. The path is the lowest over all those hops, which may be joined through copies by symmetry. Hops that looked far lower than the highest weren't climbed. No path was tried on which the atom stays behind in place of one of the sheet's, so a lower route may exist.", "lab_check": "The barriers are unchecked, as we found no measured one for a metal's passage through a known opening. Against related measurements, mostly on supported sheets or bulk crystals, r²SCAN+rVV10 missed two of our marks. Taking a top under the free atom's energy plus 0.3 eV as passable, it gave 4 of 5 reported outcomes (3 of them inferred with DFT's help), but not the only one that was blocked, Au at bilayer silica. For K on graphene it gave a binding 46% (0.46 eV) stronger, and a height just over 7% lower, than those on graphite, against marks of 25% and 7%. It met our marks on 6 bond lengths in graphene's holes (1.2% off on average; 4 are EXAFS fits of N-doped carbon powders) and on adatoms' sites and magnetism (5 of 6 right, but not Co's site).", "known_errors": "The search can miss a lower path or minimum. A second one, with other random starts and twice the effort, moved 5 of 58 random cases' barriers by over 0.1 eV: one down by 0.4 eV (53%), and four up by 8 to 14%. Another learned potential led DFT to a barrier over 0.1 eV lower in 2 of 27 (by 4 to 5%), and to such a deeper minimum in 1 of 28 (by 7% of its binding). Cells about twice as large moved 10 barriers by 0.05 eV on average (1.5% of their mean, but 45% of the smallest), and their binding energies by up to 7%, though the cases that depend most on the k-mesh weren't among them. In 4 cases VASP, on the same structures, differed by up to 0.02 eV in the barrier (at most 8%) and up to 0.13 eV in the binding energy (29% of that one).", "definitions": "A minimum counts if the guest has pulled none of the sheet's atoms from its place and lies within 3.8 Å of the defect's axis, or else only where no other was found. A landing is the lowest such one that an atom dropped from that side relaxed into, which can lie within the sheet, or at which the proposed paths stopped at over 2.1 Å from the middle on that side, if the way from there has the same top. A barrier is the path's top over that landing, so it leaves out the energy to get away again afterwards. The binding energy is the free atom's and the empty sheet's, less that of the deepest minimum that counts, which needn't lie on the path. A height is over the sheet's middle plane, as that lies about the atom. The solid metal is fcc Pt.", "empty_sheet": {"cell": "Mo27S50", "unstrained_lattice_constant_A": 3.172, "faces_are_alike": true, "widest_straight_channel_radius_to_the_nuclei_A": 1.66, "cell_moment_muB": {"r²SCAN+rVV10": 0.0, "HSE06+rVV10": 0.0, "rev-vdW-DF2": 0.0, "RPBE": 0.0}, "highest_filled_and_lowest_empty_level_from_the_upper_vacuum_eV": {"r²SCAN+rVV10": [-6.01, -5.29], "HSE06+rVV10": [-6.29, -5.13]}, "about": "This is the lowest form that was found from starts near the plain cut. One whose atoms have hopped to other sites could be lower.", "largest_move_as_the_opening_relaxed_A": 0.32}, "free_atom_moment_muB": {"r²SCAN+rVV10": 2.0, "HSE06+rVV10": 2.0, "rev-vdW-DF2": 2.0, "RPBE": 2.0}, "outcome": "In r²SCAN+rVV10 the opening holds the atom 2.5 eV more tightly than the perfect sheet does, so getting away costs more than passing.", "energies": {"barrier_from_above_eV": {"r²SCAN+rVV10": 1.45, "HSE06+rVV10": 1.41, "rev-vdW-DF2": 1.51, "RPBE": 1.87}, "binding_energy_eV": {"r²SCAN+rVV10": 5.64, "HSE06+rVV10": 5.51, "rev-vdW-DF2": 5.55, "RPBE": 4.46}, "top_over_the_free_atom_eV": {"r²SCAN+rVV10": -4.19, "HSE06+rVV10": -4.11, "rev-vdW-DF2": -4.04, "RPBE": -2.59}, "deepest_minimum_over_the_solid_metal_eV": {"r²SCAN+rVV10": 0.47}, "top_over_the_solid_metal_eV": {"r²SCAN+rVV10": 1.92}, "deepest_minimum_over_an_adatom_on_the_perfect_sheet_eV": {"r²SCAN+rVV10": -2.52, "HSE06+rVV10": -2.63, "rev-vdW-DF2": -2.47, "RPBE": -2.32}, "top_over_an_adatom_on_the_perfect_sheet_eV": {"r²SCAN+rVV10": -1.07, "HSE06+rVV10": -1.22, "rev-vdW-DF2": -0.96, "RPBE": -0.45}}, "agreement": {"barrier_from_above": "The 4 functionals span 0.46 eV (32% of r²SCAN+rVV10's value), and agree on the sign.", "binding_energy": "The 4 functionals span 1.18 eV (21% of r²SCAN+rVV10's value), and agree on the sign.", "top_over_the_free_atom": "The 4 functionals span 1.60 eV (38% of r²SCAN+rVV10's value), and agree on the sign."}, "rates": {"about": "log₁₀ of the passages a second of an atom at the upper landing, by Arrhenius's law with an assumed, and not calculated, attempt frequency of 10¹³ per second. It leaves out getting away on the far side, and the atom's leaving by easier ways.", "at_100_C": {"r²SCAN+rVV10": -6.6, "HSE06+rVV10": -6.0, "rev-vdW-DF2": -7.4, "RPBE": -12.3, "spread_in_decades": 6.2}, "at_400_C": {"r²SCAN+rVV10": 2.1, "HSE06+rVV10": 2.4, "rev-vdW-DF2": 1.7, "RPBE": -1.0, "spread_in_decades": 3.4}}, "landing_from_above": {"height_A": 1.92, "nearest_neighbours_A": {"Mo": [2.56, 2.62, 2.65]}, "guest_hirshfeld_moment_muB": 0.0, "guest_bader_charge_e": -0.4, "largest_move_of_a_sheet_atom_A": 0.16, "cell_moment_muB": {"r²SCAN+rVV10": 0.0, "HSE06+rVV10": 0.0, "rev-vdW-DF2": 0.0, "RPBE": 0.0}, "highest_filled_and_lowest_empty_level_from_the_upper_vacuum_eV": {"r²SCAN+rVV10": [-5.74, -5.1], "HSE06+rVV10": [-6.06, -4.97]}}, "top_of_the_path": {"height_A": 0.21, "nearest_neighbours_A": {"Mo": [2.32, 2.35, 2.37]}, "guest_hirshfeld_moment_muB": 0.0, "guest_bader_charge_e": -0.78, "sheet_bonds_opened": ["Mo–Mo from 2.81 to 3.32 Å", "Mo–Mo from 2.82 to 4.06 Å", "Mo–Mo from 2.81 to 3.51 Å"], "largest_move_of_a_sheet_atom_A": 1.06, "cell_moment_muB": {"r²SCAN+rVV10": 0.0, "HSE06+rVV10": 0.0, "rev-vdW-DF2": 0.0, "RPBE": 0.0}, "highest_filled_and_lowest_empty_level_from_the_upper_vacuum_eV": {"r²SCAN+rVV10": [-5.69, -5.44], "HSE06+rVV10": [-5.95, -5.38]}, "energy_of_bending_the_sheet_alone_eV": 3.05}, "path": {"about": "From above to below, in r²SCAN+rVV10, without the finer mesh. Energies count from the landing from above, and the images' include the smearing's entropy.", "steps": [{"minimum_eV": 0.0, "height_A": 1.92, "nearest_neighbours_A": {"Mo": [2.56, 2.62, 2.65]}}, {"hop": "climbed", "top_eV": 1.4, "images_height_A": [1.92, 1.6, 0.87, 0.21, -0.13, -0.8, -1.53, -1.92], "images_eV": [0.0, 0.61, 0.81, 1.4, 1.38, 0.81, 0.64, 0.0], "images_cell_moment_muB": [0, 0, 0, 0, 0, 0, 0, 0]}, {"minimum_eV": 0.0, "height_A": -1.92, "nearest_neighbours_A": {"Mo": [2.56, 2.62, 2.65]}}], "crosses_this_far_from_the_axis_A": 1.2}, "structures": {"about": "Cartesian positions in Å, from r²SCAN+rVV10, of the guest and of 24 of the sheet's atoms about its way.", "cell": [[14.276, 8.242, 0.0], [-14.276, 8.242, 0.0], [0.0, 0.0, 17.0]], "empty": ["Mo 2.15 -0.56 0.00", "S 3.81 -1.35 1.55", "S 3.81 -1.35 -1.55", "S -3.83 1.38 1.56", "S -3.83 1.38 -1.55", "Mo -0.66 -0.38 0.00", "Mo -2.22 2.19 0.00", "S -2.34 4.01 1.55", "S -2.34 4.01 -1.55", "Mo 0.59 2.14 0.00", "S 2.14 1.23 1.56", "S 2.14 1.23 -1.56", "Mo -0.80 4.97 0.00", "S 0.73 3.98 1.55", "S 0.73 3.98 -1.55", "Mo 3.86 2.23 0.00", "Mo -2.27 -3.11 0.00", "S -0.71 -4.01 1.56", "S -0.72 -4.01 -1.55", "Mo 0.79 -3.02 0.00", "S 2.30 -4.03 -1.55", "Mo -3.82 -0.41 0.00", "S -2.11 -1.22 1.58", "S -2.11 -1.22 -1.58"], "landing_from_above": ["Pt -0.81 1.19 1.94", "Mo 2.18 -0.58 0.02", "S 3.83 -1.36 1.56", "S 3.81 -1.36 -1.55", "S -3.90 1.38 1.57", "S -3.86 1.38 -1.55", "Mo -0.59 -0.52 0.05", "Mo -2.32 2.23 0.04", "S -2.37 4.05 1.57", "S -2.34 4.04 -1.54", "Mo 0.69 2.19 0.04", "S 2.24 1.27 1.56", "S 2.17 1.22 -1.54", "Mo -0.80 4.98 0.02", "S 0.77 4.02 1.57", "S 0.74 4.00 -1.53", "Mo 3.89 2.24 -0.01", "Mo -2.29 -3.14 0.00", "S -0.72 -4.02 1.55", "S -0.71 -4.01 -1.56", "Mo 0.80 -3.03 0.01", "S 2.31 -4.03 -1.55", "Mo -3.85 -0.41 0.02", "S -2.15 -1.29 1.59", "S -2.12 -1.22 -1.54"], "top_of_the_path": ["Pt -0.77 0.91 0.19", "Mo 2.19 -0.39 0.05", "S 3.78 -1.33 1.56", "S 3.76 -1.31 -1.51", "S -3.97 1.36 1.60", "S -3.92 1.42 -1.56", "Mo -0.37 -1.35 -0.31", "Mo -2.55 2.46 0.08", "S -2.42 4.19 1.65", "S -2.41 4.16 -1.53", "Mo 0.95 2.46 0.08", "S 2.40 1.41 1.63", "S 2.34 1.38 -1.52", "Mo -0.80 5.03 0.05", "S 0.83 4.19 1.65", "S 0.81 4.15 -1.54", "Mo 3.99 2.33 0.02", "Mo -2.39 -3.32 -0.09", "S -0.82 -4.20 1.54", "S -0.79 -4.25 -1.65", "Mo 0.73 -3.38 -0.04", "S 2.37 -4.13 -1.60", "Mo -3.80 -0.41 -0.03", "S -2.04 -1.44 1.41", "S -2.28 -1.49 -1.74"]}, "run_times": ["relaxation with r²SCAN+rVV10 in our DFT code (3 atoms): 6 s on 8 vCPUs (AMD EPYC).", "starting structures, relaxed by the learned potential PET-MAD-S 1.6 (77 atoms): 58 s on 4 vCPUs (AMD EPYC).", "r²SCAN+rVV10 relaxations in our DFT code, with searches for lower electronic states, 22 runs (77 to 78 atoms): 103 to 491 s each on 16 vCPUs (AMD EPYC).", "a search for resting places and paths, by the learned potential PET-MAD-S 1.6 (78 atoms): 1,007 s on 8 vCPUs (AMD EPYC).", "r²SCAN+rVV10 climbing elastic band in our DFT code, with a search for lower electronic states at its top (78 atoms): 1,083 s on 16 vCPUs (AMD EPYC).", "single points in our DFT code, with searches for lower electronic states, by r²SCAN+rVV10, rev-vdW-DF2, RPBE, 4 runs (1 to 78 atoms): 229 to 2,382 s each on 16 vCPUs (AMD EPYC).", "HSE06+rVV10 single point in our DFT code, started from r²SCAN+rVV10's, with searches for lower electronic states, 4 runs (1 to 78 atoms): 45 to 101 s each on one H200.", "single points in our DFT code, with searches for lower electronic states, by r²SCAN+rVV10 (77 atoms): 498 s on 16 vCPUs (AMD EPYC).", "r²SCAN+rVV10 relaxation of the solid metal in our DFT code (1 atoms): 10 s on 8 vCPUs (AMD EPYC)."]}